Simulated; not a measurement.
{"formula": "VMnAl2", "space_group": "F-43m", "property": "magnetocrystalline anisotropy and orbital moments", "method": {"name": "r²SCAN with spin–orbit coupling, by second variation with a local stand-in for r²SCAN's exchange–correlation kernel in the spins' response", "program": "dft", "known_error": "We haven't tested its orbital moments against measurements."}, "notes": ["Orbital moments are means over a site's atoms, within atomic spheres, in second variation, and positive where parallel to the atom's spin.", "The finest k-mesh has 729 points, with 44 empty bands and a smearing of 0.1 eV.", "An element's sites are numbered as they come in the structure.", "The remaining notes are on the crystal's structure and ground state.", "r²SCAN can give a metal moments that are too large, or that the real one lacks, and can choose the wrong order."], "values": {"anisotropy_constant_MJ_per_m3": null, "spin_magnetisation_T": 0.06, "orbital_moments_μB": {"spins along a": {"V": -0.019, "Mn": 0.007}}}, "structure": {"cell": {"a": 6.058}, "sites": [["V", "4a", 0, 0, 0], ["Mn", "4c", 0.25, 0.25, 0.25], ["Al", "4b", 0.5, 0.5, 0.5], ["Al", "4d", 0.75, 0.75, 0.75]], "relaxed_in": "r²SCAN", "starting_structure": "a calculated one from the Open Quantum Materials Database"}, "ground_state": {"method": "r²SCAN", "program": "dft", "energy_above_hull_meV_per_atom": 59, "magnetic_order": "ferrimagnetic"}, "notes_on_the_results": {"notes": ["In the calculated order, spins are opposed in all of the Mn–V pairs at 2.62 Å. The real crystal's pattern can be another.", "Spin–orbit coupling is added to the collinear state by second variation. In r²SCAN the spin moments within atomic spheres are V −2.04, Mn 2.85, Al2 −0.08 μB.", "The crystal and its order are cubic, so to second order in the coupling no direction is favoured. The fourth-order constant that is left isn't calculated. In a metal it is usually some hundredths of a MJ/m³, but can be much more where an atom has a large orbital moment."]}, "run_times": {"this_property": ["r²SCAN single point with force-theorem magnetic anisotropy (4 atoms, 9×9×9 k-mesh, spin-polarised): 20 s on 4 vCPUs (AMD EPYC)."]}}